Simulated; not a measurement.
{"formula": "Cu2CdGeS4", "space_group": "I-42m", "property": "band gap under pressure", "method": {"name": "r²SCAN, from cells of slightly less and more volume with the shape and atoms relaxed, at 0 K", "program": "dft", "known_error": "In our tests of r²SCAN on nine mostly stiff crystals without moments, the gap's dE/d ln V was on average 1.0 eV from the measured one and its dE/dP 7 meV per GPa, though a soft crystal's error per GPa can be many times that."}, "notes": ["The remaining notes are on the crystal's structure and ground state.", "r²SCAN puts Cu's and Ag's filled d levels too high, so such a compound's gap is typically 0.6 to 1.1 eV too narrow, and can close."], "values": {"gap_slope_with_pressure_meV_per_GPa": 55.2, "gap_slope_with_log_volume_eV": -4.27, "least_direct_gap_slope_with_log_volume_eV": -4.27, "hydrostatic_bulk_modulus_GPa": 77.3}, "structure": {"cell": {"a": 5.495, "c": 10.474}, "sites": [["Cu", "4d", 0, 0.5, 0.25], ["Cd", "2a", 0, 0, 0], ["Ge", "2b", 0, 0, 0.5], ["S", "8i", 0.2267, 0.2267, 0.3663]], "relaxed_in": "r²SCAN", "starting_structure": "a calculated one from the Alexandria database"}, "ground_state": {"method": "r²SCAN", "program": "dft", "energy_above_hull_meV_per_atom": 0, "band_gap_eV": 0.76, "magnetic_order": "none"}, "notes_on_the_results": {"notes": ["With 2% less and more volume (steps of 0.02 in ln V), and the shape and atoms relaxed, the pressure changes by +1.62 and −1.47 GPa, which is a bulk modulus of 77.3 GPa. Each 1% of volume changes a by 0.30% and c by 0.41%.", "The r²SCAN gap changes by +87 meV when squeezed and by −84 meV when stretched, so dE/d ln V is −4.27 eV and dE/dP is 55.2 meV per GPa.", "The gap stays direct, so the least direct gap has nearly the same slope."]}, "run_times": {"this_property": ["r²SCAN relaxation in a fixed cell, 5 runs (8 atoms, 245 k-points): from 8 s (1 step) to 20 s (3 steps) on 4 vCPUs (AMD EPYC), summing to 62 s.", "r²SCAN single point with band energies, 3 runs (8 atoms, 147 k-points, bands at 40 k-points): 11 to 12 s each on 4 vCPUs (AMD EPYC), summing to 35 s.", "Together these used 6.5 vCPU-minutes."]}}